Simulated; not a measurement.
{"formula": "Y2RuSnC", "space_group": "P4/mmm", "property": "orbital make-up of the electronic states", "method": {"name": "r²SCAN, with Löwdin's projections of the states", "program": "our DFT code", "known_error": "In our tests on 61 crystals, our DFT code and VASP agreed within 0.05 eV on a centre and 1 point on a share nine times in ten, but another choice of orbitals often changes a share by 10 to 60% of itself, and typically moves a centre by 0.1 eV, or by 0.3 for an early metal's d and 0.7 for a metal's p."}, "notes": ["Our DFT code projects the states on free atoms' orbitals, made orthogonal by Löwdin's method, and our own script averages over energy, so counts and shares are approximate.", "A shell's centre is the mean energy of the middle 80% of its filled states, over all its element's atoms, and its marks are the means around their 10% and 90% points. Its count includes its share of the bonds, so a formally empty shell has one too.", "Energies are from the Fermi level, and states are counted down to −12 eV, or −17 for Y 4d, Sn 5s, Sn 5p and C 2p. A shell may have gaps between its marks, so its centre is a mean and needn't be a level. Weight in a distant band can pull a mark far out, and the centre too.", "Densities of states are of both spins, and are converged to about 5%, except beside narrow peaks and in dips. Those at the Fermi level are averaged over about 0.1 eV, so beside a steep edge they take in its tail.", "The rest of the states lies in shells that aren't named, such as most elements' outer s, or in no orbital, as between the atoms. Most metals' empty p shells aren't projected on, so their neighbours' counts and shares take in part of that weight.", "The d shell of Y is wide enough to take in part of the neighbours' states, so its weight in the filled states and at the Fermi level can be too high.", "These states are calculated without spin–orbit coupling, which would split Sn 5p."], "structure": {"cell": {"a": 4.987, "c": 3.975}, "sites": [["Y", "2e", 0, 0.5, 0.5], ["Ru", "1a", 0, 0, 0], ["Sn", "1c", 0.5, 0.5, 0], ["C", "1b", 0, 0, 0.5]], "relaxed_in": "r²SCAN", "starting_structure": "a calculated one from the Alexandria database"}, "values": {"filled_shells": {"Y 4d": {"electrons_per_atom": 2.0, "centre_eV": -2.92, "lower_mark_eV": null, "upper_mark_eV": -0.7}, "Ru 4d": {"electrons_per_atom": 7.1, "centre_eV": -2.54, "lower_mark_eV": -5.1, "upper_mark_eV": -0.8}, "Sn 5s": {"electrons_per_atom": 1.4, "centre_eV": -7.96, "lower_mark_eV": -8.5, "upper_mark_eV": -5.1}, "Sn 5p": {"electrons_per_atom": 2.9, "centre_eV": -2.69, "lower_mark_eV": -4.1, "upper_mark_eV": -0.9}, "C 2p": {"electrons_per_atom": 3.2, "centre_eV": -3.69, "lower_mark_eV": -5.5, "upper_mark_eV": -1.4}}, "states_at_the_fermi_level_per_eV_per_atom": 0.44, "mean_states_per_eV_per_atom_in_ranges_from_the_fermi_level": {"−1.5 to 0 eV": 0.42, "−0.3 to 0 eV": 0.45, "0 to 0.3 eV": 0.5, "0 to 1.5 eV": 0.74}, "shares_at_the_fermi_level_percent": {"Ru 4d": 37, "Y 4d": 25, "Sn 5p": 17, "C 2p": 11, "Sn 5s": 3, "the rest": 7}, "states_at_the_fermi_level_per_eV_per_atom_of_its_element": {"Y 4d": 0.27, "Ru 4d": 0.82, "Sn 5s": 0.069, "Sn 5p": 0.37, "C 2p": 0.25}}, "ground_state": {"method": "r²SCAN", "program": "our DFT code", "energy_above_hull_meV_per_atom": 63, "magnetic_order": "none"}, "notes_on_the_results": {"notes": ["Part of Y 4d lies far down, among the s bands, which pull its lower mark down to −7.8 eV, so that isn't given as a value.", "Within 1.5 eV of the Fermi level the density of states, per eV and atom and averaged over about 0.1 eV, is highest (0.99) at +0.95 eV. Within 1.5 eV of the Fermi level it is lowest (0.27) at −1.05 eV."]}, "run_times": {"this_property": ["Our DFT code, r²SCAN single point with density of states (5 atoms, 441 k-points, 2,873-point k-mesh for the density of states): 19 s on 4 vCPUs (AMD EPYC)."]}}